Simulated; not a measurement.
{"formula": "InGaS3", "space_group": "P6_1", "property": "Raman spectrum", "method": {"name": "harmonic modes at Γ, from force constants, Born charges and Raman tensors by perturbation theory in r²SCAN, with Placzek's formula for a powder's areas at 532 nm and 300 K, off resonance", "program": "The DFT code, with our own scripts for the modes, their symmetries and their areas", "known_error": "In our tests on 40 insulators, half of 110 measured Raman lines were met within 1.4%, and nine in ten within 7%; the line of largest area was the one that is measured strongest in 8 of 10 crystals (whose spectra we took from memory), and no efficiency was set against a measured one."}, "notes": ["Strongest means of largest area. Widths aren't calculated, and a narrow line may stand taller.", "Only a few kinds of bond are examined in naming a mode's motion, so it may also stretch others.", "Stability away from Γ wasn't calculated.", "The remaining notes are on the crystal's structure and ground state.", "The gap in r²SCAN is typically 20 to 30% too narrow, by our tests."], "caution": "Some of these results are doubtful; see the notes after them.", "structure": {"cell": {"a": 6.777, "c": 18.056}, "sites": [["In", "6a", 0.003, 0.3323, 0], ["Ga", "6a", 0.0152, 0.3319, 0.6387], ["S", "6a", 0.0021, 0.7074, 0.011], ["S", "6a", 0.0295, 0.6596, 0.3523], ["S", "6a", 0.0399, 0.366, 0.1489]], "relaxed_in": "r²SCAN", "starting_structure": "a calculated one from the Materials Cloud three-dimensional crystals database, as copied in the data set Massive Atomic Diversity"}, "values": {"lines_allowed_by_symmetry": 43, "strongest_line_cm-1": 235, "strongest_line_percent_of_area": 51, "strongest_line_efficiency_1e-9_per_cm_per_sr": 1100, "total_efficiency_1e-9_per_cm_per_sr": 2200, "lines": [{"frequency_cm-1": 39, "symmetry": "A", "area_percent_of_strongest": null, "kinetic_energy_and_motion": "In 43%, S 34%, Ga 22%"}, {"frequency_cm-1": 41, "symmetry": "E2", "area_percent_of_strongest": null, "kinetic_energy_and_motion": "In 50%, S 29%, Ga 21%"}, {"frequency_cm-1": 44, "symmetry": "A", "area_percent_of_strongest": null, "kinetic_energy_and_motion": "In 41%, S 35%, Ga 23%"}, {"frequency_cm-1": 54, "symmetry": "E1", "area_percent_of_strongest": "<1", "kinetic_energy_and_motion": "In 58%, S 30%"}, {"frequency_cm-1": 67, "symmetry": "E2", "area_percent_of_strongest": "<1", "kinetic_energy_and_motion": "In 66%, S 19%, Ga 16%"}, {"frequency_cm-1": 76, "symmetry": "E1", "area_percent_of_strongest": 3, "kinetic_energy_and_motion": "Ga 35%, In 34%, S 32%"}, {"frequency_cm-1": 86, "symmetry": "A", "area_percent_of_strongest": 5, "kinetic_energy_and_motion": "Ga 43%, In 41%, S 16%"}, {"frequency_cm-1": 98, "symmetry": "E2", "area_percent_of_strongest": "<1", "kinetic_energy_and_motion": "In 42%, Ga 33%, S 24%"}, {"frequency_cm-1": 102, "symmetry": "E1", "area_percent_of_strongest": "<1", "kinetic_energy_and_motion": "Ga 44%, In 39%, S 17%"}, {"frequency_cm-1": 104, "symmetry": "A", "area_percent_of_strongest": 1, "kinetic_energy_and_motion": "Ga 37%, In 32%, S 30%"}, {"frequency_cm-1": 116, "symmetry": "E1", "area_percent_of_strongest": "<1", "kinetic_energy_and_motion": "In 36%, Ga 35%, S 29%"}, {"frequency_cm-1": 116, "symmetry": "E2", "area_percent_of_strongest": 3, "kinetic_energy_and_motion": "In 39%, Ga 33%, S 27%"}, {"frequency_cm-1": 120, "symmetry": "E2", "area_percent_of_strongest": 9, "kinetic_energy_and_motion": "Ga 44%, S 29%, In 27%"}, {"frequency_cm-1": 141, "symmetry": "E1", "area_percent_of_strongest": 1, "kinetic_energy_and_motion": "Ga 42%, In 33%, S 25%"}, {"frequency_cm-1": 143, "symmetry": "E2", "area_percent_of_strongest": 3, "kinetic_energy_and_motion": "Ga 39%, S 35%, In 26%"}, {"frequency_cm-1": 146, "symmetry": "A", "area_percent_of_strongest": 3, "kinetic_energy_and_motion": "Ga 37%, In 36%, S 27%"}, {"frequency_cm-1": 162, "symmetry": "A", "area_percent_of_strongest": 2, "kinetic_energy_and_motion": "S 91%"}, {"frequency_cm-1": 180, "symmetry": "A", "area_percent_of_strongest": 11, "kinetic_energy_and_motion": "S 75%, In 20%"}, {"frequency_cm-1": 188, "symmetry": "E1", "area_percent_of_strongest": 3, "kinetic_energy_and_motion": "S 95%"}, {"frequency_cm-1": 206, "symmetry": "E2", "area_percent_of_strongest": "<1", "kinetic_energy_and_motion": "S 81%"}, {"frequency_cm-1": 211, "symmetry": "E1", "area_percent_of_strongest": 2, "kinetic_energy_and_motion": "S 82%"}, {"frequency_cm-1": 224, "symmetry": "E2", "area_percent_of_strongest": "<1", "kinetic_energy_and_motion": "S 93%"}, {"frequency_cm-1": 235, "symmetry": "A", "area_percent_of_strongest": 100, "kinetic_energy_and_motion": "S 91%"}, {"frequency_cm-1": 249, "symmetry": "E1", "area_percent_of_strongest": 9, "kinetic_energy_and_motion": "S 86%"}, {"frequency_cm-1": 251, "symmetry": "E2", "area_percent_of_strongest": "<1", "kinetic_energy_and_motion": "S 82%"}, {"frequency_cm-1": 274, "symmetry": "E2", "area_percent_of_strongest": 2, "kinetic_energy_and_motion": "S 79%"}, {"frequency_cm-1": 277, "symmetry": "A", "area_percent_of_strongest": 11, "kinetic_energy_and_motion": "S 76%"}, {"frequency_cm-1": 277, "symmetry": "E1", "area_percent_of_strongest": "<1", "kinetic_energy_and_motion": "S 76%, In 15%"}, {"frequency_cm-1": 283, "symmetry": "A", "area_percent_of_strongest": "<1", "kinetic_energy_and_motion": "S 74%, In 23%"}, {"frequency_cm-1": 286, "symmetry": "E1", "area_percent_of_strongest": 1, "kinetic_energy_and_motion": "S 76%, In 17%"}, {"frequency_cm-1": 288, "symmetry": "E2", "area_percent_of_strongest": 2, "kinetic_energy_and_motion": "S 77%"}, {"frequency_cm-1": 303, "symmetry": "A", "area_percent_of_strongest": 4, "kinetic_energy_and_motion": "S 74%, Ga 25%; stretches Ga–S"}, {"frequency_cm-1": 310, "symmetry": "E2", "area_percent_of_strongest": 3, "kinetic_energy_and_motion": "S 80%, Ga 16%"}, {"frequency_cm-1": 310, "symmetry": "E1", "area_percent_of_strongest": "<1", "kinetic_energy_and_motion": "S 82%"}, {"frequency_cm-1": 327, "symmetry": "A", "area_percent_of_strongest": 2, "kinetic_energy_and_motion": "S 81%, Ga 18%; stretches Ga–S"}, {"frequency_cm-1": 336, "symmetry": "E2", "area_percent_of_strongest": 1, "kinetic_energy_and_motion": "S 79%, Ga 21%; stretches Ga–S"}, {"frequency_cm-1": 341, "symmetry": "E1", "area_percent_of_strongest": "<1", "kinetic_energy_and_motion": "S 75%, Ga 24%; stretches Ga–S"}, {"frequency_cm-1": 361, "symmetry": "A", "area_percent_of_strongest": "<1", "kinetic_energy_and_motion": "S 83%, Ga 17%; stretches Ga–S"}, {"frequency_cm-1": 363, "symmetry": "E1", "area_percent_of_strongest": "<1", "kinetic_energy_and_motion": "S 87%; stretches Ga–S"}, {"frequency_cm-1": 364, "symmetry": "E2", "area_percent_of_strongest": "<1", "kinetic_energy_and_motion": "S 87%; stretches Ga–S"}, {"frequency_cm-1": 368, "symmetry": "A", "area_percent_of_strongest": 2, "kinetic_energy_and_motion": "S 77%, Ga 23%; stretches Ga–S"}, {"frequency_cm-1": 374, "symmetry": "E2", "area_percent_of_strongest": 7, "kinetic_energy_and_motion": "S 78%, Ga 21%; stretches Ga–S"}, {"frequency_cm-1": 377, "symmetry": "E1", "area_percent_of_strongest": 1, "kinetic_energy_and_motion": "S 74%, Ga 26%; stretches Ga–S"}], "optical_modes_by_where_symmetry_allows_them": {"Raman": "15E2", "Raman and infrared": "14A + 14E1", "neither Raman nor infrared": "15B"}, "mean_electronic_permittivity": 5.43}, "ground_state": {"method": "r²SCAN", "program": "dft", "energy_above_hull_meV_per_atom": 0, "magnetic_order": "none"}, "notes_on_the_results": {"notes": ["Its lines under 50 cm⁻¹ aren't counted among the strongest, in the shares or in the efficiencies. They lie close to the laser's own line, and their areas go nearly as the inverse square of an unsure frequency. As calculated, and in percent of the strongest line above 50 cm⁻¹, those areas are 9 at 39, 5 at 41 and 2 at 44 cm⁻¹.", "In the vibration at 235 cm⁻¹, with the largest move of an atom taken as 0.1 Å, the first-order changes of length include −0.02 to +0.05 Å for Ga–S (2.25 to 2.32 Å long, and changing most at 2.30) and −0.01 to +0.08 Å for In–S (2.50 to 2.70 Å long, and changing most at 2.55).", "For the three strongest lines above 50 cm⁻¹, the sites with at least 15% of the kinetic energy are: S1 (42%), S3 (29%) and S2 (20%) in the A line at 235 cm⁻¹; S2 (35%) and S1 (28%) in the A line at 277 cm⁻¹; S2 (67%) and In (20%) in the A line at 180 cm⁻¹. An element's sites are numbered in the structure's order.", "With a least direct gap of only 2.64 eV in r²SCAN, the Raman strengths are rough, and in our test a gap of 1.2 eV gave ZnO the wrong strongest line. They grow fast as a gap narrows, so any error in the gap shows in them, and a laser of 2.33 eV that is near the real gap, or above it, gives other strengths, by resonance.", "Polar modes are given at their transverse frequencies, with only the Raman area that is scattered within about 15 cm⁻¹ of those. Their longitudinal and oblique waves scatter at other frequencies, up to 392 cm⁻¹, and are left out of the lines, the total and the shares."]}, "run_times": {"this_property": ["r²SCAN DFPT Γ-point phonons, permittivity and Born charges with their ground state (30 atoms, 32 k-points, further k-points of its own for the field's response): 2.4 min on 16 vCPUs (AMD EPYC).", "r²SCAN DFPT Raman tensors and χ⁽²⁾ with their ground state (30 atoms, 32 k-points, further k-points of its own for the field's response): 10 min on 16 vCPUs (Intel Xeon).", "Together these used 3.4 vCPU-hours."]}}